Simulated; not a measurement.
{"formula": "NiS2", "space_group": "Pa-3", "property": "the band gap in LAK, TASK, mTASK or HLE17, semilocal stand-ins for a hybrid", "method": {"name": "a meta-GGA made for gaps, starting from the crystal as relaxed in r²SCAN", "program": "VASP 6.6.1", "settings": {"functional": "mTASK"}, "run_in": "mTASK", "in_general": "Each meta-GGA is self-consistent on the ground state's structure and magnetic order, without spin–orbit coupling. In our tests against measured gaps, mean errors for s–p semiconductors and wide-gap insulators were: TASK +0.1 and −0.5 eV, mTASK +0.4 and +0.5, LAK −0.2 and −2.4, HLE17 −0.3 and −1.7, and r²SCAN −0.6 and −2.5. All were low for oxides with empty d shells, and TASK averaged −0.7 in oxides and fluorides. VASP gives the levels, and our own scripts find the band edges. Any check in GPAW calls Libxc through a wrapper of our own for LAK and HLE17, and makes some of its PAW files afresh."}, "structure": {"cell": {"a": 5.695}, "sites": [["Ni", "4a", 0, 0, 0], ["S", "8c", 0.3953, 0.3953, 0.3953]], "relaxed_in": "r²SCAN", "starting_structure": "a measured one from the Crystallography Open Database"}, "values": {"band_gap_in_mTASK_in_eV": 1.06, "excess_of_the_least_direct_gap_over_the_band_gap_in_mTASK_in_eV": 0.29}, "notes_on_the_results": {"notes": ["Band gap in mTASK, by VASP, on the structure and in the magnetic order that r²SCAN gave: 1.06 eV, indirect. The least direct gap is 1.35 eV. That is in the zone of the magnetic cell, which is twice as large as the crystal's primitive cell and folds its bands.", "Band gap in r²SCAN itself, by our DFT code in the ground state: 0.55 eV, indirect.", "Moments within atomic spheres in mTASK: Ni 1.45 μB (r²SCAN has 1.30), S 0.05 to 0.16 μB (r²SCAN has 0.07)."]}, "run_times": {"this_calculation": ["VASP, mTASK ground state and band-edge search, including its r²SCAN start (24 atoms, 4×4×4 k-mesh, spin-polarised): 74 min on 16 vCPUs (AMD EPYC)."]}}